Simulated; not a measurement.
{"formula": "CaMnP2O7", "space_group": "P2_1/c", "property": "magnetic ground state among collinear orders", "method": {"name": "r²SCAN+U (U = 1.7 eV on Mn)", "program": "dft", "known_error": "On oxides and halides with a U in our tests, it told rightly whether a magnet has a net moment or is an antiferromagnet in 158 of 184, missed measured ordered moments by 0.3 μB on average, and gave an order to 10 of 11 that really have none. Its competing phases and elements may have used any of our builds. Put on one zero, their energies agreed within 0.13 meV per atom in nine of ten, but about one magnetic run in fifty ended in another state."}, "notes": ["The moments are spins alone, and a site's is that within a sphere whose radius is about 0.4 of its atom's shortest bond.", "In our tests on oxides of divalent Mn or Ni, the gap in r²SCAN with a U was mostly too narrow, by up to 1.8 eV."], "caution": "Some of these results are doubtful; see the notes after them.", "values": {"magnetic_order": "antiferromagnetic", "kind_of_order_is_decided_in_this_method": true, "net_moment_μB_per_formula_unit": 0.0, "site_moments_μB": {"Mn": [4.18, -4.18]}, "list_of_orders": [{"order": "the ground state's order (spins opposed in none of the Mn–Mn pairs at 3.91 Å, all at 4.70 Å and all at 5.68 Å)", "energy_meV_per_magnetic_atom": -1.3}, {"order": "spins opposed in none of the Mn–Mn pairs at 3.91 Å, all at 4.70 Å and half at 5.68 Å", "energy_meV_per_magnetic_atom": -1.1}, {"order": "spins opposed in none of the Mn–Mn pairs at 3.91 Å, all at 4.70 Å and none at 5.68 Å", "energy_meV_per_magnetic_atom": -0.9}, {"order": "spins opposed in all of the Mn–Mn pairs at 3.91 Å, none at 4.70 Å and all at 5.68 Å", "energy_meV_per_magnetic_atom": -0.7}, {"order": "parallel spins", "energy_meV_per_magnetic_atom": 0}]}, "structure": {"cell": {"a": 5.241, "b": 8.281, "c": 13.718, "beta": 113.2}, "sites": [["Ca", "4e", 0.0559, 0.1895, 0.271], ["Mn", "4e", 0.4138, 0.1383, 0.5983], ["P", "4e", 0.2274, 0.7181, 0.0248], ["P", "4e", 0.4155, 0.5213, 0.6735], ["O", "4e", 0.0377, 0.1752, 0.4602], ["O", "4e", 0.2081, 0.7076, 0.9116], ["O", "4e", 0.3013, 0.5961, 0.556], ["O", "4e", 0.2707, 0.039, 0.7785], ["O", "4e", 0.278, 0.6136, 0.736], ["O", "4e", 0.3152, 0.1518, 0.1598], ["O", "4e", 0.4746, 0.618, 0.0984]], "relaxed_in": "r²SCAN+U (U = 1.7 eV on Mn)", "starting_structure": "a guess, made by putting other elements into a known structure and scaling its cell"}, "ground_state": {"method": "r²SCAN+U", "program": "dft", "energy_above_hull_meV_per_atom": 7}, "notes_on_the_results": {"notes": ["By their coarse meshes of k-points, the list's energies can be several meV off.", "The crystal lies 7 meV per atom above another structure of this formula, a measured one (COD 4030862) in space group P-1.", "Spins are parallel out to 3.91 Å, and opposed in all of the Mn–Mn pairs at 4.70 Å and in all at 5.24 Å. The spins form (1 0 −2) layers 2.1 to 2.8 Å apart, two up and two down.", "This is the lowest state found from 13 collinear starts. The list's distances and energies, per Mn, are from rougher runs with fewer k-points, on the structure relaxed from parallel spins. With the full k-points, and relaxed only where that promised a gain, this state lies 1.3 meV per Mn below parallel spins. Relaxing this order promised next to no gain, so its structure is the one to which the parallel start relaxed. The list leaves out further states, from −0.5 up."]}}